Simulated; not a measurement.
{"formula": "Zn2Sn2As3P", "space_group": "C2", "property": "surface energy and band edges", "of": {"face": "(0 0 1)", "terminations": ["As, with Zn at 0.72 Å beneath it as cut", "Zn, with As at 0.43 Å beneath it as cut"]}, "method": {"name": "r²SCAN+rVV10 on a slab, with HSE06 for the band edges that are marked so", "program": "dft", "known_error": "We haven't tested such a face's values against measurement."}, "notes": ["The surface stress is rough: in our test on one face of a metal, it went from 0.8 to 1.9 N/m with the mesh and the thickness.", "The cut breaks 8.0 Zn–As (2.46 Å) and 2.7 Sn–As (2.61 Å) bonds per nm², for the two new faces together.", "The slab's two sides differ, so its energy and stress are their means, and any pair of numbers is in the order of the terminations.", "The slab is bare and stoichiometric. A learned potential (PET-OMat) chose its cut and starting positions, from which r²SCAN+rVV10 relaxed it, with its middle held. A reconstruction may have been missed.", "The values leave out spin–orbit coupling."], "caution": "Some of these results are doubtful; see the notes after them.", "values": {"mean_surface_energy_J_per_m2": 0.96, "ionisation_energy_eV": null, "electron_affinity_eV": null, "mean_tensile_surface_stress_averaged_over_directions_N_per_m": 1.2, "outer_atoms_move_out_from_slab_middle_A": [{"As": -0.05}, {"Zn": -0.84}]}, "structure": {"cell": {"a": 12.968, "b": 5.792, "c": 5.775, "beta": 116.44}, "sites": [["Zn", "4c", 0.1206, 0, 0.8604], ["Sn", "4c", 0.1244, 0.4877, 0.3776], ["As", "2a", 0, 0.7662, 0], ["As", "4c", 0.2499, 0.7416, 0.7769], ["P", "2b", 0, 0.2252, 0.5]], "relaxed_in": "r²SCAN+rVV10", "starting_structure": "a calculated one from the Open Quantum Materials Database", "slab": {"atoms": 32, "thickness_A": 20.7, "surface_cell": {"a": 5.79, "b": 7.1, "gamma": 114.1}}}, "ground_state": {"method": "r²SCAN+rVV10", "program": "dft", "energy_above_hull_meV_per_atom": 2, "magnetic_order": "none"}, "notes_on_the_results": {"notes": ["Once relaxed, the slab seems to have an electric field inside, which tilts its levels from one face to the other. So its levels are unreliable, and aren't given as values.", "Relaxing forms new As–As bonds of 2.64 Å.", "The slab has no gap, because its faces have states of their own or charge passes between them. Moments or a larger reconstruction could open a gap and lower the energy.", "The surface stress isn't converged with thickness: a thinner slab gives 1.0 N/m.", "Another cut of this face gives 0.87 J/m².", "The remaining notes are on the crystal's structure and ground state.", "At its size, the gap in r²SCAN+rVV10 is typically 20 to 40% too narrow, by our tests, and can be under half the real one."]}, "run_times": {"this_property": ["The learned potential PET-OMat, first guess at the structure, which DFT may not use (8 atoms): 10 s on 4 vCPUs (AMD EPYC).", "The learned potential PET-OMat, screening and relaxations of candidate slabs, 3 runs (at most 128 atoms): from 52 s (1 face) to 5.4 min (15 faces) on 16 vCPUs, summing to 7.7 min.", "r²SCAN+rVV10 single point, 23 runs: from 16 s (16 atoms, 84 k-points) to 8.1 min (64 atoms, 40 k-points, cell with vacuum) on 16 vCPUs (AMD EPYC), summing to 33 min.", "r²SCAN+rVV10 single point, 3 runs: from 22 s (8 atoms, 140 k-points) to 45 s (16 atoms, 105 k-points) on 4 vCPUs (AMD EPYC), summing to 90 s.", "r²SCAN+rVV10 relaxation in a fixed cell, 9 runs (cell with vacuum): from 51 s (24 atoms, 16 k-points, 7 steps) to 3.5 min (64 atoms, 12 k-points, 8 steps) on 16 vCPUs (AMD EPYC), summing to 16 min.", "r²SCAN+rVV10 single point with band energies, 3 runs (64 atoms, cell with vacuum): from 2.7 min (12 k-points, bands at 17 k-points) to 3.1 min (15 k-points, bands at 18 k-points) on 16 vCPUs (AMD EPYC), summing to 8.6 min.", "r²SCAN+rVV10 single point with band energies, 2 runs (8 atoms, bands at 1 k-point): 14 s (75 k-points) and 19 s (5×5×5 k-mesh) on 4 vCPUs (AMD EPYC).", "HSE06 single point with band energies (8 atoms, 75 k-points, bands at 3 k-points): 21 s on 16 vCPUs (AMD EPYC).", "HSE06 single point, 2 runs (cell with vacuum): 17 min (24 atoms, 12 k-points) and 98 min (48 atoms, 6 k-points) on 16 vCPUs (AMD EPYC).", "HSE06 single point, 2 runs (48 atoms, 6 k-points, cell with vacuum): 35 to 41 min each on 32 vCPUs (AMD EPYC).", "Together these used 89 vCPU-hours.", "These runs were for 5 cuts of its faces together."]}}